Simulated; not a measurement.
{"formula": "Zr2Ti2N3", "space_group": "C2/m", "property": "orbital make-up of the electronic states", "method": {"name": "r²SCAN, with Löwdin's projections of the states", "program": "our DFT code", "known_error": "In our tests on 61 crystals, our DFT code and VASP agreed within 0.05 eV on a centre and 1 point on a share nine times in ten, but another choice of orbitals often changes a share by 10 to 60% of itself, and typically moves a centre by 0.1 eV, or by 0.3 for an early metal's d and 0.7 for a metal's p."}, "notes": ["Our DFT code projects the states on free atoms' orbitals, made orthogonal by Löwdin's method, and our own script averages over energy, so counts and shares are approximate.", "A shell's centre is the mean energy of the middle 80% of its filled states, over all its element's atoms, and its marks are the means around their 10% and 90% points. Its count includes its share of the bonds, so a formally empty shell has one too.", "What a shell has below the lowest energy that is counted, as in the 2s bands of N, O and F, is left out, so its count can be short.", "Energies are from the Fermi level, and states are counted down to −12 eV. A shell may have gaps between its marks, so its centre is a mean and needn't be a level. Weight in a distant band can pull a mark far out, and the centre too.", "Densities of states are of both spins, and are converged to about 5%, except beside narrow peaks and in dips. Those at the Fermi level are averaged over about 0.1 eV, so beside a steep edge they take in its tail.", "The rest of the states lies in shells that aren't named, such as most elements' outer s, or in no orbital, as between the atoms. Most metals' empty p shells aren't projected on, so their neighbours' counts and shares take in part of that weight."], "values": {"filled_shells": {"Zr 4d": {"electrons_per_atom": 2.6, "centre_eV": -3.46, "lower_mark_eV": -6.5, "upper_mark_eV": -0.6}, "Ti 3d": {"electrons_per_atom": 2.6, "centre_eV": -2.79, "lower_mark_eV": -6.1, "upper_mark_eV": -0.3}, "N 2p": {"electrons_per_atom": 4.1, "centre_eV": -5.36, "lower_mark_eV": -6.7, "upper_mark_eV": -4.1}}, "states_at_the_fermi_level_per_eV_per_atom": 0.47, "mean_states_per_eV_per_atom_in_ranges_from_the_fermi_level": {"−1.5 to 0 eV": 0.4, "−0.3 to 0 eV": 0.45, "0 to 0.3 eV": 0.47, "0 to 1.5 eV": 0.47}, "shares_at_the_fermi_level_percent": {"Ti 3d": 53, "Zr 4d": 32, "N 2p": 11, "the rest": 5}, "states_at_the_fermi_level_per_eV_per_atom_of_its_element": {"Zr 4d": 0.52, "Ti 3d": 0.86, "N 2p": 0.12}}, "structure": {"cell": {"a": 10.708, "b": 3.157, "c": 5.309, "beta": 106.19}, "sites": [["Zr", "4i", 0.3843, 0, 0.1552], ["Ti", "4i", 0.1437, 0, 0.3518], ["N", "2a", 0, 0, 0], ["N", "4i", 0.2485, 0, 0.7461]], "relaxed_in": "r²SCAN", "starting_structure": "a calculated one from the Alexandria database"}, "ground_state": {"method": "r²SCAN", "program": "our DFT code", "energy_above_hull_meV_per_atom": 0, "magnetic_order": "none"}, "notes_on_the_results": {"notes": ["Within 1.5 eV of the Fermi level the density of states, per eV and atom and averaged over about 0.1 eV, is highest (0.64) at −1.30 eV. It stays above half of that from −1.48 to −0.93 eV. Within 1.5 eV of the Fermi level it is lowest (0.24) at −0.70 eV."]}, "run_times": {"this_property": ["Our DFT code, r²SCAN single point with density of states (7 atoms, 1,008 k-points, 6,292-point k-mesh for the density of states): 30 s on 16 vCPUs (AMD EPYC)."]}}